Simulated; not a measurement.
{"formula": "Ga2AsP", "space_group": "P-4m2", "property": "lattice thermal conductivity", "of": {"temperature_K": 300}, "method": {"name": "the phonons' Boltzmann equation with three-phonon, four-phonon and isotope scattering, and wave-like tunnelling between branches, on forces from r²SCAN", "program": "The DFT code, phono3py 4.13 and FourPhonon 1.3, with our own scripts for the force constants", "known_error": "In our test of r²SCAN near 300 K on 44 crystals that are bonded in three dimensions, it lay typically 13% above single crystals' measured values and 50% above polycrystals', and one in ten was off by a factor of 2."}, "notes": ["The conductivity is the ordered model's. Scattering by disorder is left out, so the disordered alloy's may be several times lower, above all where it mixes unlike masses.", "The conductivity is a mean over directions, for the perfect lattice as it is at 0 K, whether or not that survives to this temperature.", "The force constants were fitted to the forces in 128 randomly displaced supercells, with Born charges found by perturbation theory with r²SCAN.", "The strongest bonds set the cubic forces' share, which says little of a loosely held atom.", "The carriers' medians are weighted by the heat that each mode carries, and that of the free path needn't be the product of the other two. These medians follow whichever modes still carry the heat, so more scattering can raise them.", "Branches are counted from the lowest at each wavevector.", "The phonons' mesh has 3,757 wavevectors, and a listed mode's share of the heat is that of all its equivalent wavevectors together. The modes nearest Γ also stand for the longer waves that the mesh misses, so their shares, and those of the lowest frequencies, depend on the mesh.", "The grains' walls are taken to scatter every phonon.", "Wavevectors q are in the reciprocal axes of the conventional cell.", "The remaining notes are on the crystal's structure and ground state.", "The gap in r²SCAN is typically 20 to 30% too narrow, by our tests."], "values": {"conductivity_W_per_m_K": 45, "conductivity_by_axis_W_per_m_K": {"a": 48, "b": 48, "c": 40}, "isotopically_pure_conductivity_W_per_m_K": 46, "conductivity_in_100_nm_grains_W_per_m_K": 14, "lattice_thermal_diffusivity_mm2_per_s": 26, "isochoric_heat_capacity_MJ_per_m3_K": 1.74, "heat_carriers": {"median_free_path_nm": 410, "median_speed_km_per_s": 2.9, "median_lifetime_ps": 110, "percent_of_heat_capacity_that_carries_half_the_heat": 0.96}, "frequency_below_which_heat_is_carried_cm-1": {"50%": 56, "90%": 114}, "percent_of_heat_by_frequency_cm-1": {"0 to 20": 5, "20 to 40": 29, "40 to 60": 22, "60 to 80": 17, "80 to 100": 12, "100 to 120": 8, "120 to 140": 2, "140 to 160": 1, "over 160": 5}, "percent_of_heat_by_branch": {"1": 34, "2": 23, "3": 29, "4": 6, "5": 7, "6": 2, "7 to 12": 1}, "modes_that_carry_the_most_heat": [{"branch": 3, "at": "q = (1/17, 0, 0)", "equivalent_wavevectors": 4, "frequency_cm-1": 29, "speed_km_per_s": 5.6, "lifetime_ps": 510, "percent_of_heat": 3.5}, {"branch": 3, "at": "q = (1/17, 1/17, 0)", "equivalent_wavevectors": 4, "frequency_cm-1": 36, "speed_km_per_s": 5.1, "lifetime_ps": 720, "percent_of_heat": 3.5}, {"branch": 1, "at": "q = (1/17, 0, 0)", "equivalent_wavevectors": 4, "frequency_cm-1": 13, "speed_km_per_s": 2.6, "lifetime_ps": 2100, "percent_of_heat": 3.2}, {"branch": 3, "at": "q = (1/17, 0, 1/13)", "equivalent_wavevectors": 8, "frequency_cm-1": 40, "speed_km_per_s": 5.8, "lifetime_ps": 220, "percent_of_heat": 2.7}, {"branch": 1, "at": "q = (2/17, 1/17, 1/13)", "equivalent_wavevectors": 16, "frequency_cm-1": 37, "speed_km_per_s": 3.2, "lifetime_ps": 350, "percent_of_heat": 2.0}, {"branch": 3, "at": "q = (0, 0, 1/13)", "equivalent_wavevectors": 2, "frequency_cm-1": 24, "speed_km_per_s": 5.2, "lifetime_ps": 760, "percent_of_heat": 2.0}, {"branch": 1, "at": "q = (1/17, 0, 1/13)", "equivalent_wavevectors": 8, "frequency_cm-1": 20, "speed_km_per_s": 2.9, "lifetime_ps": 640, "percent_of_heat": 1.9}, {"branch": 3, "at": "q = (1/17, 1/17, 1/13)", "equivalent_wavevectors": 8, "frequency_cm-1": 47, "speed_km_per_s": 5.3, "lifetime_ps": 200, "percent_of_heat": 1.9}], "heat_capacity_weighted_anharmonic_linewidth_percent_of_frequency": 0.53, "cubic_forces_at_classical_thermal_displacements_percent_of_harmonic": 16, "four_phonon_percent_of_heat_carrying_phonons_scattering": 8, "tunnelling_percent_of_conductivity": 0}, "measured": ["Measured on GaP0.5As0.5 (alloy, F-43m): thermal conductivity 0.14 W/(cm K) (polycrystal, 273 K, Te-, Se- or Si-doped, n = 2-4e18 cm-3)."], "structure": {"cell": {"a": 3.929, "c": 5.559}, "sites": [["Ga", "2g", 0, 0.5, 0.2585], ["As", "1a", 0, 0, 0], ["P", "1c", 0.5, 0.5, 0.5]], "relaxed_in": "r²SCAN", "starting_structure": "an ordered model of a disordered alloy, made by putting other elements into a structure from the Materials Project or the Crystallography Open Database and relaxing it with the learned potential PET-OMat"}, "ground_state": {"method": "r²SCAN", "program": "dft", "energy_above_hull_meV_per_atom": 8, "magnetic_order": "none"}, "notes_on_the_results": {"notes": ["The conductivity would be 9% higher without four-phonon scattering, and 2% lower in the relaxation-time approximation.", "Our own correction for the longest sound waves, which phono3py's mesh samples poorly, gives 10% of the conductivity.", "A separate calculation of its harmonic spectrum, by frozen waves, found no imaginary mode at its own wavevectors."]}, "run_times": {"this_property": ["Drawing of randomly displaced supercells: 1 s on 4 vCPUs (Intel Xeon).", "r²SCAN single point, 120 runs: from 6 s (16 atoms, 18 k-points) to 58 s (32 atoms, 12 k-points) on 4 vCPUs, summing to 41 min.", "r²SCAN single point, 12 runs: from 9 s (28 atoms, 20 k-points) to 18 s (32 atoms, 3×3×3 k-mesh) on 16 vCPUs (AMD EPYC), summing to 2.7 min.", "r²SCAN DFPT permittivity and Born charges with their ground state (4 atoms, 245 k-points, 1,183-point k-mesh for the density and further k-points of its own for the field's response): 43 s on 4 vCPUs (AMD EPYC).", "phono3py and FourPhonon, phonon Boltzmann transport with three-phonon scattering and randomly sampled four-phonon processes, after a fit of force constants to given forces (4 atoms, 3,757 three-phonon q-points): 2.3 min on 16 vCPUs (AMD EPYC).", "Together these used 4.1 vCPU-hours."]}}